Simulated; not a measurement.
{"formula": "VS4", "space_group": "C2/c", "property": "pair of antisites", "of": {"defect": "S and V on each other's sites", "ends_as": "another defect, in which an exchanged atom lies far from the site that it was given", "charge": 0}, "method": {"name": "r²SCAN+rVV10 supercell, relaxed in a fixed cell", "program": "dft", "known_error": "It wasn't checked against measurement; in seven tests a larger cell changed it by up to 0.34 eV, and may change it by more where the two atoms aren't neighbours or leave their sites."}, "notes": ["Two nearby atoms of unlike elements, from among S and V, were exchanged in an antiferromagnetic supercell of 80 atoms that repeats every 12.4 Å, and all atoms were relaxed in the fixed cell.", "Only the neutral defect was calculated, though in a crystal with a gap a charged one may cost less.", "An element's sites are numbered in the order in which the structure lists them.", "The remaining notes are on the crystal's structure and ground state.", "Without a U, the gap in r²SCAN+rVV10 of a compound with moments on an open d shell can be several times too narrow.", "r²SCAN+rVV10 can choose the wrong magnetic order, or give one to a crystal that really has none."], "caution": "Some of these results are doubtful; see the notes after them.", "structure": {"cell": {"a": 12.808, "b": 10.344, "c": 6.792, "beta": 110.87}, "sites": [["V", "8f", 0.1259, 0.2486, 0.3759], ["S", "8f", 0.0168, 0.3464, 0.0278], ["S", "8f", 0.0317, 0.1509, 0.0422], ["S", "8f", 0.2225, 0.2021, 0.7443], ["S", "8f", 0.247, 0.0687, 0.5467]], "relaxed_in": "r²SCAN+rVV10", "starting_structure": "a measured one from the Crystallography Open Database"}, "values": {"energy_to_exchange_two_nearby_atoms_eV": 3.93}, "ground_state": {"method": "r²SCAN+rVV10", "program": "dft", "energy_above_hull_meV_per_atom": 0, "magnetic_order": "antiferromagnetic"}, "notes_on_the_results": {"notes": ["The cheapest pair that stays exchanged is S4–V (2.44 Å), whose exchange takes 3.93 eV.", "The exchanged V ends 1.8 Å and the exchanged S ends 1.7 Å from the site that it was given, so the energy is that of what the swap turns into, and not of a plain pair of antisites. The distances that shorten by 0.4 Å or more, to under 3.6 Å, are 1 S–V from 3.42 to 2.29 Å, 1 S–V from 3.68 to 2.31 Å, 1 S–V from 3.20 to 2.43 Å, 1 V–V from 5.02 to 3.49 Å, 1 V–V from 5.38 to 3.51 Å, 1 S–V from 3.97 to 3.48 Å and 11 more, which may include new bonds. Besides, 6 S and 1 V move by 0.6 to 2.8 Å.", "The exchanged atoms' moments: V +0.1 μB, against +1.0 on its own site. Each is counted in a sphere whose size follows the atom's shortest bond, so part of a change can come from that. The crystal's gap in r²SCAN+rVV10 is 1.37 eV, and the swap leaves 7.0 empty states in it, about 0.8 eV above the valence band (from 0.5 to 1.0 eV in this cell).", "A learned potential (PET-OMat) gave DFT its first guesses, and found no other low minimum by pushing the atoms around this pair, leaving aside any in which it goes back. Also relaxed: S3–V (4.95 Å) from its first guess, 0.38 eV higher; S2–V (2.49 Å), 0.44 eV higher; S3–V (4.99 Å) from a pushed guess, 0.51 eV higher; S3–V (4.95 Å) from a pushed guess, 0.78 eV higher; S3–V (4.89 Å), 1.26 eV higher; S3–V (4.99 Å) from its first guess, 1.26 eV higher; S1–V (5.01 Å), 2.07 eV higher. S1–V (2.49 Å) and S1–V (4.84 Å) don't count, since on relaxing one of the two atoms goes back to its own site, or to another site of its element, or a like atom takes the site that it left. S1–V (2.38 Å), S2–V (2.38 Å), S3–V (2.41 Å) and S4–V (2.43 Å) don't count, since in that potential one of the two atoms goes back to its own site. Further pairs were relaxed only with that potential, which puts S1–V (4.65 Å), S1–V (5.20 Å), S3–V (5.61 Å) and 2 more higher, though it can misrank them. The relaxation kept any symmetry that the pair has, which may be all that stops its atoms from going back."]}, "run_times": {"this_property": ["The learned potential PET-OMat, relaxations of a supercell with an antisite pair, 2 runs (80 atoms): 3.2 min (7 defect positions) and 3.7 min (10 defect positions) on 16 vCPUs.", "r²SCAN+rVV10 relaxation in a fixed cell, 16 runs (80 atoms, 5 k-points, spin-polarised): from 15 min (9 steps) to 85 min (31 steps) on 16 vCPUs, summing to 9.6 h.", "r²SCAN+rVV10 relaxation in a fixed cell, 2 runs (80 atoms, 5 k-points, spin-polarised): 41 min (8 steps) and 46 min (14 steps) on 32 vCPUs (AMD EPYC).", "r²SCAN+rVV10 single point, 23 runs (spin-polarised): from 49 s (40 atoms, 10 k-points) to 44 min (80 atoms, 5 k-points) on 16 vCPUs, summing to 2.4 h.", "r²SCAN+rVV10 relaxation in a fixed cell, with its SCF unconverged, 2 runs (80 atoms, 5 k-points, spin-polarised): 16 min (1 step) and 22 min on 16 vCPUs.", "Together these used 250 vCPU-hours.", "Its runs, timed or not, include those on the perfect crystal."]}}